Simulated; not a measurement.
{"formula": "Cu2AlBSe4", "space_group": "I-4", "property": "effective masses", "method": {"name": "r²SCAN without spin–orbit coupling or phonons, as the bare bands' conductivity masses, averaged over each edge's carriers at 300 K", "program": "The DFT code and BoltzTraP2 26.3.1", "known_error": "In our tests against HSE06 with spin–orbit coupling, r²SCAN's mean masses were 8% off for the electrons of 12 semiconductors and 13% off for the holes of nine, which were mostly too light."}, "notes": ["A carrier's mass is the harmonic mean over directions.", "The distance to the next band is the least at one k-point, among the states within 0.1 eV of the edge.", "The remaining notes are on the crystal's structure and ground state.", "r²SCAN puts Cu's and Ag's filled d levels too high, so such a compound's gap is typically 0.6 to 1.1 eV too narrow, and can close."], "values": {"electron_mass_mₑ": 0.19, "electron_masses_by_direction_mₑ": {"in the ab plane": 0.2, "along c": 0.18}, "electron_density_of_states_mass_mₑ": 0.18, "effective_density_of_conduction_states_at_300_K_per_cm3": 1.9e+18, "conduction_bottom_at": "Γ", "distance_to_the_next_conduction_band_eV": 0.05, "hole_mass_mₑ": 0.88, "hole_masses_by_direction_mₑ": {"in the ab plane": 1.0, "along c": 0.69}, "hole_density_of_states_mass_mₑ": 1.0, "effective_density_of_valence_states_at_300_K_per_cm3": 2.6e+19, "valence_top_at": "Γ", "distance_to_the_next_valence_band_eV": 0.09}, "structure": {"cell": {"a": 5.424, "c": 10.442}, "sites": [["Cu", "2a", 0, 0, 0], ["Cu", "2c", 0, 0.5, 0.25], ["Al", "2b", 0, 0, 0.5], ["B", "2d", 0, 0.5, 0.75], ["Se", "8g", 0.222, 0.2754, 0.8646]], "relaxed_in": "r²SCAN", "starting_structure": "a calculated one from the Open Quantum Materials Database"}, "ground_state": {"method": "r²SCAN", "program": "dft", "energy_above_hull_meV_per_atom": 35, "magnetic_order": "none"}, "run_times": {"this_property": ["r²SCAN single point with band energies, 2 runs (8 atoms, 75 k-points): 10 s (bands at 67 k-points) and 13 s (bands at 104 k-points) on 4 vCPUs (AMD EPYC).", "r²SCAN single point with band energies, 4 runs (8 atoms, 75 k-points): from 11 s (bands at 320 k-points) to 22 s (bands at 291 k-points) on 16 vCPUs, summing to 68 s.", "BoltzTraP2, band interpolation and Boltzmann transport (8 atoms, 5 bands, 692 irreducible k-points): 53 s on 4 vCPUs (AMD EPYC).", "Together these used 23 vCPU-minutes."]}}